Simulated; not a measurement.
{"formula": "YSc3S6", "space_group": "P2_1/m", "property": "Seebeck coefficient against doping and temperature", "of": {"carriers": "holes"}, "method": {"name": "Boltzmann equation at a constant relaxation time, on r²SCAN's bands with spin–orbit coupling", "program": "The DFT code and BoltzTraP2 26.3.1", "known_error": "In our only tests with gaps over 1 eV in r²SCAN, on three oxides and TiCoSb, whose gaps reach 2.2 eV, it fell short of all 14 measured coefficients, typically by a third. Our checks add no k-points between the lines that a note describes, so a value can occasionally be off by several times what they show, above all where many bands cross near an edge, as in a supercell."}, "notes": ["Each mass is that of one parabolic band with as many holes and the same conductivity or Seebeck coefficient. Those are of the holes alone, and count the undoped crystal's own among them.", "The values without an axis are for grains of all orientations side by side. In so low a symmetry the axes are the conductivity's principal ones, which are found anew at each doping and temperature.", "While one sign of carrier conducts, the coefficient depends on how the relaxation time changes with energy, and not on its length. The second set of values has scattering in proportion to the density of states, which in doped crystals missed measurements by more, nearly always falling short, and sometimes had the wrong sign.", "The highest power factor is sought among the dopings of 10¹⁷ to 10²¹ per cm³ that give the coefficient the carriers' own sign, and leave the Fermi level within 0.5 eV of the gap.", "Doping only moves the Fermi level in the static crystal's bands, which is crude at 10²¹ per cm³. Phonon drag and polarons are left out, and whether the crystal can be so doped or so heated isn't calculated."], "caution": "Some of these results are doubtful; see the notes after them.", "values": {"net_doping_per_cm3": [1e+18, 1e+19, 1e+20, 1e+21], "seebeck_coefficient_microvolt_per_K": {"300 K": [473, 278, 106, 10], "600 K": [557, 360, 172, 33], "900 K": [566, 407, 215, 63]}, "seebeck_coefficient_with_scattering_by_density_of_states_microvolt_per_K": {"300 K": [430, 236, 72, -4], "600 K": [510, 313, 126, -5], "900 K": [523, 356, 164, 5]}, "seebeck_coefficient_by_axis_microvolt_per_K": {"best conducting": {"300 K": [468, 272, 100, -5], "600 K": [548, 350, 161, 8], "900 K": [576, 392, 197, 28]}, "second": {"300 K": [485, 290, 118, 35], "600 K": [579, 382, 195, 72], "900 K": [530, 442, 252, 110]}, "third": {"300 K": [485, 289, 116, 6], "600 K": [572, 374, 185, 28], "900 K": [581, 421, 227, 60]}}, "conductivity_over_relaxation_time_1e18_per_ohm_m_s": {"300 K": [0.042, 0.41, 3.9, 21], "600 K": [0.037, 0.37, 3.5, 20], "900 K": [0.034, 0.32, 3.0, 18]}, "conductivity_over_relaxation_time_by_axis_1e18_per_ohm_m_s": {"best conducting": {"300 K": [0.087, 0.86, 7.7, 31], "600 K": [0.074, 0.73, 6.7, 28], "900 K": [0.063, 0.6, 5.5, 26]}, "second": {"300 K": [0.021, 0.21, 2.2, 20], "600 K": [0.022, 0.22, 2.2, 20], "900 K": [0.024, 0.21, 2.1, 20]}, "third": {"300 K": [0.017, 0.17, 1.7, 11], "600 K": [0.017, 0.17, 1.7, 10], "900 K": [0.017, 0.16, 1.5, 9.7]}}, "undoped_seebeck_coefficient_microvolt_per_K": {"600 K": 125, "900 K": 73}, "undoped_seebeck_coefficient_with_scattering_by_density_of_states_microvolt_per_K": {"600 K": 234, "900 K": 127}, "undoped_seebeck_coefficient_by_axis_microvolt_per_K": {"best conducting": {"600 K": 657, "900 K": 447}, "second": {"600 K": -468, "900 K": -323}, "third": {"600 K": 41, "900 K": 110}}, "undoped_conductivity_over_relaxation_time_1e18_per_ohm_m_s": {"600 K": 0.00023, "900 K": 0.011}, "undoped_conductivity_over_relaxation_time_by_axis_1e18_per_ohm_m_s": {"best conducting": {"600 K": 0.00031, "900 K": 0.013}, "second": {"600 K": 0.00027, "900 K": 0.013}, "third": {"600 K": 0.00012, "900 K": 0.0051}}, "undoped_carriers_of_each_sign_per_cm3": {"600 K": 3500000000000000.0, "900 K": 1.8e+17}, "fermi_level_below_the_valence_band_top_eV": {"300 K": [-0.08, -0.02, 0.08, 0.34], "600 K": [-0.21, -0.09, 0.05, 0.33], "900 K": [-0.37, -0.19, 0.01, 0.31]}, "conductivity_mass_in_electron_masses": {"300 K": [0.68, 0.68, 0.72, 1.4], "600 K": [0.75, 0.76, 0.8, 1.4], "900 K": [0.87, 0.87, 0.92, 1.5]}, "seebeck_mass_in_electron_masses": {"300 K": [0.85, 0.85, 0.83, 0.34], "600 K": [0.82, 0.82, 0.8, 0.56], "900 K": [0.8, 0.79, 0.78, 0.71]}, "highest_power_factor_over_relaxation_time_1e10_W_per_m_K2_s": {"300 K": 4.6, "600 K": 10, "900 K": 15}, "doping_at_that_power_factor_per_cm3": {"300 K": 5e+19, "600 K": 1e+20, "900 K": 2e+20}, "seebeck_coefficient_at_that_power_factor_microvolt_per_K": {"300 K": 146, "600 K": 160, "900 K": 170}, "gap_of_these_bands_eV": 1.03}, "structure": {"cell": {"a": 10.63, "b": 3.762, "c": 10.804, "beta": 109.54}, "sites": [["Y", "2e", 0.0488, 0.25, 0.1974], ["Sc", "2e", 0.1612, 0.25, 0.5878], ["Sc", "2e", 0.441, 0.25, 0.3348], ["Sc", "2e", 0.682, 0.25, 0.9992], ["S", "2e", 0.1177, 0.25, 0.965], ["S", "2e", 0.3929, 0.25, 0.559], ["S", "2e", 0.4744, 0.25, 0.1129], ["S", "2e", 0.7335, 0.25, 0.7697], ["S", "2e", 0.7995, 0.25, 0.2504], ["S", "2e", 0.92, 0.25, 0.5913]], "relaxed_in": "r²SCAN", "starting_structure": "a calculated one from the Alexandria database"}, "ground_state": {"method": "r²SCAN", "program": "dft", "energy_above_hull_meV_per_atom": 30, "magnetic_order": "none"}, "notes_on_the_results": {"notes": ["The undoped crystal's own electrons and holes change the coefficient by 10 μV/K or more up to 10¹⁸ per cm³ at 900 K, and the second set's often at heavier doping and lower temperature too. Those values hang on the gap, and on giving electrons and holes the same relaxation time. r²SCAN usually makes a gap too narrow. HSE06 gives these bands a gap of 1.55 eV.", "The bands have a gap of 1.03 eV, against a gap of 1.03 eV without spin–orbit coupling.", "Within 0.3 eV of their top, the valence bands have maxima at Γ (one valley).", "The sums count the calculated bands' states within 1.2 eV of the band edges, with BoltzTraP2's limit on the Fermi function's argument (fd._FD_XMAX) set to 60. For the second set, our script finds the mean squared velocity at each energy in bins of 0.005 meV, on up to eight randomly shifted k-meshes.", "BoltzTraP2 interpolated the bands from 366 k-points that symmetry leaves distinct, and misses further points near the edges by about 1 meV. The crystal's lattice planes lie up to 10.2 Å apart, so each k-point near a band edge was put on a line of 12 across the zone, at right angles to those planes. As a check, the sums were repeated with lines of half as many, and with a Fourier series that is smoother from one line to the next, each time with other random shifts. That changes the given tables of Seebeck coefficients and conductivities by 4% or less, with a coefficient's size taken as at least 86 μV/K and at most 500.", "The undoped values hang on the gap, and the coefficient above all on the assumption that electrons and holes have the same relaxation time. At 600 K they hold only for a perfect crystal, since a real one's defects can outnumber so few carriers. At 300 K so few carriers cross the gap that they aren't given.", "The remaining notes are on the crystal's structure and ground state.", "The crystal lies 30 meV per atom above another structure of this formula, one from our own calculations in space group C2/m.", "At its size, the gap in r²SCAN is typically 20 to 40% too narrow, by our tests, and can be under half the real one."]}, "run_times": {"this_property": ["r²SCAN+SOC single point with band energies, 3 runs (20 atoms, 24 k-points): from 29 s (bands at 30 k-points) to 57 s (bands at 82 k-points) on 16 vCPUs, summing to 2.1 min.", "r²SCAN+SOC single point with band energies (20 atoms, 24 k-points, bands at 213 k-points): 2.6 min on 16 vCPUs (Intel Xeon).", "BoltzTraP2, band interpolation and Boltzmann transport, 3 runs (20 atoms, 13 bands): from 13 s to 17 s (both of those: 366 irreducible k-points) on 4 vCPUs (AMD EPYC), summing to 43 s.", "BoltzTraP2, band interpolation and search for valleys (20 atoms, 13 bands, 159 irreducible k-points): 2 s on 4 vCPUs (Intel Xeon).", "Together these used 79 vCPU-minutes."]}}